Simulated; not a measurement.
{"formula": "La2PN4", "space_group": "Pnma", "property": "orbital make-up of the electronic states", "method": {"name": "r²SCAN, with Löwdin's projections of the states", "program": "our DFT code", "known_error": "In our tests on 61 crystals, our DFT code and VASP agreed within 0.05 eV on a centre and 1 point on a share nine times in ten, but another choice of orbitals often changes a share by 10 to 60% of itself, and typically moves a centre by 0.1 eV, or by 0.3 for an early metal's d and 0.7 for a metal's p."}, "notes": ["Our DFT code projects the states on free atoms' orbitals, made orthogonal by Löwdin's method, and our own script averages over energy, so counts and shares are approximate.", "A shell's centre is the mean energy of the middle 80% of its filled states, over all its element's atoms, and its marks are the means around their 10% and 90% points. Its count includes its share of the bonds, so a formally empty shell has one too.", "What a shell has below the lowest energy that is counted, as in the 2s bands of N, O and F, is left out, so its count can be short.", "Energies are from the Fermi level, and states are counted down to −12 eV. A shell may have gaps between its marks, so its centre is a mean and needn't be a level. Weight in a distant band can pull a mark far out, and the centre too.", "Densities of states are of both spins, and are converged to about 5%, except beside narrow peaks and in dips. Those at the Fermi level are averaged over about 0.1 eV, so beside a steep edge they take in its tail.", "The rest of the states lies in shells that aren't named, such as most elements' outer s, or in no orbital, as between the atoms. Most metals' empty p shells aren't projected on, so their neighbours' counts and shares take in part of that weight.", "The d shell of La is wide enough to take in part of the neighbours' states, so its weight in the filled states and at the Fermi level can be too high.", "The f shell of La is empty in the free atom, so its count is mixed in from other states, and its weight in the filled states and at the Fermi level depends much on the projection."], "caution": "The crystal's structure or ground state is in some doubt; see the notes after the results.", "values": {"filled_shells": {"La 5d": {"electrons_per_atom": 1.3, "centre_eV": -2.58, "lower_mark_eV": -5.2, "upper_mark_eV": -0.6}, "La 4f": {"electrons_per_atom": 0.2, "centre_eV": -1.57, "lower_mark_eV": -4.5, "upper_mark_eV": -0.3}, "P 3p": {"electrons_per_atom": 1.1, "centre_eV": -4.46, "lower_mark_eV": -5.0, "upper_mark_eV": -3.6}, "N 2p": {"electrons_per_atom": 4.0, "centre_eV": -2.23, "lower_mark_eV": -5.0, "upper_mark_eV": -0.5}}, "states_at_the_fermi_level_per_eV_per_atom": 0.42, "mean_states_per_eV_per_atom_in_ranges_from_the_fermi_level": {"−1.5 to 0 eV": 0.73, "−0.3 to 0 eV": 0.52, "0 to 0.3 eV": 0.31, "0 to 1.5 eV": 0.096}, "shares_at_the_fermi_level_percent": {"N 2p": 84, "La 5d": 8, "La 4f": 5, "the rest": 3}, "states_at_the_fermi_level_per_eV_per_atom_of_its_element": {"La 5d": 0.12, "La 4f": 0.071, "P 3p": 0.007, "N 2p": 0.62}}, "structure": {"cell": {"a": 7.135, "b": 5.648, "c": 9.781}, "sites": [["La", "4c", -0.0016, 0.25, 0.1959], ["La", "4c", 0.3426, 0.25, 0.9195], ["P", "4c", 0.2742, 0.25, 0.5799], ["N", "4c", 0.0029, 0.25, 0.9259], ["N", "4c", 0.1759, 0.25, 0.4276], ["N", "8d", 0.2018, 0.0132, 0.6577]], "relaxed_in": "r²SCAN", "starting_structure": "a calculated one from the Alexandria database"}, "ground_state": {"method": "r²SCAN", "program": "our DFT code", "energy_above_hull_meV_per_atom": 26, "magnetic_order": "ferromagnetic", "kind_of_order_is_decided_in_this_method": false}, "notes_on_the_results": {"notes": ["Within 1.5 eV of the Fermi level the density of states, per eV and atom and averaged over about 0.1 eV, is highest (0.84) at −0.85 eV. It stays above half of that from −2.93 to +0.03 eV, which reaches beyond those 1.5 eV. Within 1.5 eV of the Fermi level it is lowest (0.000) at the upper end of that range.", "The remaining notes are on the crystal's structure and ground state.", "The magnetic order is undecided, since the lowest states are too close to rank with confidence. DFT often gives a metal weak moments that the real one lacks, so this one's may not be real.", "The ground state's Fermi level lies about 0.7 eV below a gap of about 2.4 eV, with 4 holes between them for every 28 atoms."]}, "run_times": {"this_property": ["Our DFT code, r²SCAN single point with density of states (28 atoms, 140 k-points, 756-point k-mesh for the density of states, spin-polarised): 2.2 min on 16 vCPUs (AMD EPYC)."]}}